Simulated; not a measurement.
{"material": "WC on AlGaAs₂(001)", "family": "semiconductors under one contact", "design": {"semiconductor": "AlGaAs2", "face": "(001)", "contact": "WC"}, "name": "WC on AlGaAs₂(001)", "semiconductor": "AlGaAs2", "semiconductor_face": "(001)", "contact": "WC", "contact_structure": "WC type", "contact_space_group": "P-6m2", "spin": "none, so any magnetic order is left out", "terminating_element": null, "segregated_element": null, "method": "Periodic cells of alternating semiconductor and contact, each with two interfaces and its own orientation of the contact, which takes the strain. The learned potential PET-MAD chose each cell's endings and arrangement. Our DFT code then relaxed all but the semiconductor's middle in r²SCAN (PAW, 480 eV). A barrier joins r²SCAN's Fermi level to the bulk's HSE06 band edges through the electrostatic potential in that middle, with spin–orbit coupling in the valence edge. It and the interface energy are means of the cell's two interfaces. The interface energy is against the bulk semiconductor and the strained contact, whose strain energy is the learned potential's, at the chemical potentials given, which are in the middle of any range that is left free, and against the pure element for any added atoms. That with no reservoir has each cell at the potentials that favour it least, of those that the two crystals allow with the difference between the two mixed elements held as given. A relaxation has settled once its forces are under 0.12 eV/Å and the next step promises under 0.03 eV, or once they are under 0.35 eV/Å and two steps have gained under 0.03 eV.", "check_against_measurements": {"summary": "The calculated electron barriers were compared with 84 published values, for cleanly laid metals and a few silicides on 16 semiconductors, and their difference between two semiconductors under one contact was 0.42 eV off (root mean square), or 0.38 eV without two partly finished cases. Diamond, SiC, GaN and ZnO were then set aside, as their barriers had been 0.6 to 1.2 eV off in separate checks of changing the contact, and on the other eleven it was 0.30 eV off, against 0.58 eV for predicting none, with barriers that were 0.16 eV too low on average, and nearly 0.4 eV on ZnS, ZnTe and CdTe. The difference between two contacts on one III–V crystal was worse than predicting none, and so was that between two nitrides or other such compounds on Si or Ge. On Ge, counting a later comparison, six of the seven contacts that were calculated under 0.35 eV measure 0.49 to 0.60. The ordered alloys, InAs, GaSb, AlSb, AlP, BP, BAs, BeTe, CdSe, the polar faces of CdS, compound contacts on any of these but Si and Ge, hole barriers, interface energies and the effect of changing the face are unchecked.", "properties": {"electron barrier": {"bar": "missed, with an error in a change of 0.42 eV, against a bar of 0.40 and 1.50 for predicting no change, once two partly finished cases are counted", "least_change_taken_as_resolved": "0.45 eV"}}, "failed": {"a barrier's change between two contacts on one III–V crystal": "an error in a change of 0.22 eV, against a bar of 0.40 and 0.17 for predicting no change", "a barrier's change between two nitrides or other such compounds on Si or Ge": "an error in a change of 0.36 eV, against a bar of 0.40 and 0.26 for predicting no change"}}, "notes": ["arsenic's chemical potential is against its layers as r²SCAN relaxed them, which lie much further apart than in grey arsenic", "every interface is clean and at 0 K; the search lets the outer 3 to 4 Å of each crystal mix, which for a reactive metal can take up most or all of the contact, as that may be only 11 Å thick", "the search is short and can miss the lowest arrangement, and the barriers have no image lowering or band bending", "the k-mesh is shifted to leave out the zone's centre, so states at a band's very edge aren't sampled; a negative barrier means that the Fermi level lies in the band, and its size is rough", "VASP supplied the band edges' small steps from the k-mesh to the true extrema, and the spin–orbit shift", "the two mixed elements' chemical potentials differ as the energies of formation of AlAs and GaAs do, or as nearly as the contact allows", "AlGaAs₂ is an ordered crystal, which stands for the alloy with equal parts", "a parent compound's calculated gap is 0.2 to 0.4 eV too narrow, so this crystal's is probably narrower than the real alloy's"], "caution": "Some of these results are doubtful; see the notes after them.", "electron_barrier_eV": 0.89, "hole_barrier_eV": 0.85, "hse06_band_gap_eV": 1.74, "interface_energy_J_per_m2": 2.48, "interface_energy_with_no_reservoir_J_per_m2": 2.57, "values_are": "means over the cells", "cells_without_a_result": 0, "barrier_standard_error_eV": 0.19, "barrier_standard_error_is": "from the difference between a cell's two interfaces", "chemical_potentials_against_the_elements_eV": {"Al": -0.79, "Ga": -0.45, "As": -0.45, "W": -0.23, "C": -0.23}, "cells": [{"contact_face": "(10-10)", "contact_strains_percent": [0.1, -2.5], "area_angstrom2": 64.5, "formula": "C40Al16As32Ga16W40", "electron_barrier_eV": 0.88, "hole_barrier_eV": 0.86, "interface_energy_J_per_m2": 2.34, "rough_electron_barriers_at_the_semiconductors_upper_and_lower_faces_from_the_field_in_its_middle_eV": [0.46, 1.29], "k_mesh": [4, 4, 1], "largest_force_eV_per_angstrom": 0.079, "relaxation_settled": true, "thickest_mixed_layer_angstrom": 0.0, "contact_atoms": 80, "contact_atoms_over_3.6_angstrom_from_the_semiconductors": 52, "structure_from_the_learned_potential": {"lattice_angstrom": [[8.029, 0.0, 0.0], [0.0, 8.029, 0.0], [0.995, -3.028, 35.873]], "species": ["C", "C", "C", "C", "C", "C", "C", "C", "W", "W", "W", "W", "W", "W", "W", "W", "C", "C", "C", "C", "C", "C", "C", "C", "Al", "Al", "Al", "Al", "As", "As", "As", "As", "Ga", "Ga", "Ga", "Ga", "As", "As", "As", "As", "Al", "Al", "Al", "Al", "As", "As", "As", "As", "Ga", "Ga", "Ga", "Ga", "As", "As", "As", "As", "Al", "Al", "Al", "Al", "As", "As", "As", "As", "Ga", "Ga", "Ga", "Ga", "As", "As", "As", "As", "Al", "Al", "Al", "Al", "As", "As", "As", "As", "Ga", "Ga", "Ga", "Ga", "As", "As", "As", "As", "W", "W", "W", "W", "W", "W", "W", "W", "C", "C", "C", "C", "C", "C", "C", "C", "W", "W", "W", "W", "W", "W", "W", "W", "C", "C", "C", "C", "C", "C", "C", "C", "W", "W", "W", "W", "W", "W", "W", "W", "C", "C", "C", "C", "C", "C", "C", "C", "W", "W", "W", "W", "W", "W", "W", "W"], "cartesian_positions_angstrom": [[6.029, 8.034, -14.141], [6.029, 4.02, -14.141], [2.015, 4.02, -14.141], [2.015, 8.034, -14.141], [8.037, 2.013, -14.139], [4.022, 6.028, -14.139], [8.037, 6.028, -14.139], [4.022, 2.013, -14.139], [7.046, 7.042, -12.431], [3.031, 7.042, -12.431], [3.031, 3.027, -12.431], [7.046, 3.027, -12.431], [0.998, 5.011, -12.431], [5.013, 0.996, -12.431], [0.998, 0.996, -12.431], [5.013, 5.011, -12.431], [1.066, 7.002, -11.656], [5.08, 7.002, -11.656], [1.066, 2.987, -11.656], [5.08, 2.987, -11.656], [2.965, 5.053, -11.655], [6.98, 5.053, -11.655], [6.98, 1.038, -11.655], [2.965, 1.038, -11.655], [6.026, 6.024, -10.007], [2.011, 6.024, -10.007], [6.026, 2.01, -10.007], [2.012, 2.01, -10.007], [4.016, 2.011, -8.532], [8.03, 6.026, -8.532], [0.001, 2.011, -8.533], [4.016, 6.025, -8.533], [4.017, 8.032, -7.108], [0.002, 4.017, -7.108], [4.017, 4.017, -7.108], [0.002, 8.032, -7.108], [6.024, 0.0, -5.67], [6.025, 4.015, -5.67], [2.01, -0.0, -5.67], [2.01, 4.015, -5.67], [6.022, 6.022, -4.256], [6.022, 2.007, -4.256], [2.007, 6.022, -4.256], [2.007, 2.007, -4.256], [0.0, 6.022, -2.844], [0.0, 2.007, -2.844], [4.015, 6.022, -2.844], [4.015, 2.007, -2.844], [0.0, 0.0, -1.422], [0.0, 4.015, -1.422], [4.015, 0.0, -1.422], [4.015, 4.015, -1.422], [6.022, 0.0, 0.0], [6.022, 4.015, 0.0], [2.007, 0.0, 0.0], [2.007, 4.015, 0.0], [6.022, 6.022, 1.411], [6.022, 2.007, 1.411], [2.007, 6.022, 1.411], [2.007, 2.007, 1.411], [0.0, 6.022, 2.822], [0.0, 2.007, 2.822], [4.015, 6.022, 2.822], [4.015, 2.007, 2.822], [0.0, 0.0, 4.245], [0.0, 4.015, 4.245], [4.015, 0.0, 4.245], [4.015, 4.015, 4.245], [6.022, -0.002, 5.686], [6.022, 4.01, 5.687], [2.008, -0.002, 5.686], [2.008, 4.009, 5.687], [6.02, 6.02, 7.08], [6.017, 2.004, 7.082], [2.005, 6.021, 7.078], [2.002, 2.001, 7.082], [8.026, 6.014, 8.516], [4.01, 6.017, 8.517], [4.01, 2.0, 8.513], [8.023, 1.997, 8.513], [0.003, 4.006, 9.898], [4.015, 4.008, 9.901], [0.002, 8.02, 9.901], [4.016, -0.007, 9.901], [2.004, 4.003, 11.44], [6.02, 8.017, 11.44], [6.021, 4.003, 11.441], [2.005, 8.017, 11.441], [2.008, 6.012, 13.239], [6.022, 1.997, 13.238], [6.023, 6.012, 13.238], [2.008, 1.997, 13.238], [0.002, 8.02, 13.283], [4.017, 4.005, 13.282], [0.003, 4.005, 13.283], [4.017, 8.02, 13.283], [4.016, 6.012, 14.068], [8.031, 1.997, 14.068], [4.016, 1.997, 14.068], [8.031, 6.012, 14.069], [2.008, 8.02, 14.161], [6.022, 8.02, 14.161], [2.008, 4.005, 14.161], [6.022, 4.005, 14.161], [3.016, 7.011, 15.781], [5.014, 5.013, 15.781], [7.031, 2.996, 15.781], [5.014, 0.998, 15.781], [1.0, 0.998, 15.781], [1.0, 5.013, 15.781], [7.031, 7.011, 15.781], [3.016, 2.996, 15.781], [3.01, 0.992, 16.645], [1.006, 7.016, 16.645], [3.01, 5.007, 16.645], [1.006, 3.001, 16.645], [7.024, 0.992, 16.645], [5.02, 7.016, 16.645], [7.025, 5.007, 16.645], [5.02, 3.001, 16.645], [4.015, 4.005, 18.336], [2.007, 1.997, 18.338], [4.015, 8.02, 18.336], [2.007, 6.011, 18.338], [0.0, 4.005, 18.336], [6.021, 1.997, 18.338], [0.0, 8.02, 18.336], [6.021, 6.011, 18.338], [4.013, 1.998, 19.196], [2.008, 8.018, 19.196], [4.013, 6.012, 19.196], [2.008, 4.003, 19.196], [-0.002, 1.997, 19.196], [6.022, 8.018, 19.196], [-0.002, 6.012, 19.196], [6.022, 4.003, 19.196], [5.017, 5.008, 20.884], [3.01, 3.0, 20.89], [5.017, 0.993, 20.884], [3.01, 7.015, 20.89], [1.003, 5.008, 20.884], [7.024, 3.0, 20.89], [1.003, 0.993, 20.884], [7.024, 7.015, 20.89]]}, "structure_relaxed_in_r2scan": {"lattice_angstrom": [[8.029, 0.0, 0.0], [0.0, 8.029, 0.0], [0.995, -3.026, 35.91]], "species": ["C", "C", "C", "C", "C", "C", "C", "C", "W", "W", "W", "W", "W", "W", "W", "W", "C", "C", "C", "C", "C", "C", "C", "C", "Al", "Al", "Al", "Al", "As", "As", "As", "As", "Ga", "Ga", "Ga", "Ga", "As", "As", "As", "As", "Al", "Al", "Al", "Al", "As", "As", "As", "As", "Ga", "Ga", "Ga", "Ga", "As", "As", "As", "As", "Al", "Al", "Al", "Al", "As", "As", "As", "As", "Ga", "Ga", "Ga", "Ga", "As", "As", "As", "As", "Al", "Al", "Al", "Al", "As", "As", "As", "As", "Ga", "Ga", "Ga", "Ga", "As", "As", "As", "As", "W", "W", "W", "W", "W", "W", "W", "W", "C", "C", "C", "C", "C", "C", "C", "C", "W", "W", "W", "W", "W", "W", "W", "W", "C", "C", "C", "C", "C", "C", "C", "C", "W", "W", "W", "W", "W", "W", "W", "W", "C", "C", "C", "C", "C", "C", "C", "C", "W", "W", "W", "W", "W", "W", "W", "W"], "cartesian_positions_angstrom": [[6.027, 8.032, -14.143], [6.027, 4.017, -14.143], [2.012, 4.017, -14.143], [2.012, 8.032, -14.143], [8.035, 2.009, -14.139], [4.02, 6.024, -14.139], [8.035, 6.024, -14.139], [4.02, 2.009, -14.139], [7.048, 7.044, -12.457], [3.033, 7.044, -12.457], [3.033, 3.029, -12.457], [7.048, 3.029, -12.457], [0.99, 5.003, -12.458], [5.005, 0.988, -12.458], [0.99, 0.988, -12.458], [5.005, 5.003, -12.458], [1.059, 6.989, -11.674], [5.074, 6.989, -11.674], [1.059, 2.974, -11.674], [5.074, 2.974, -11.674], [2.965, 5.058, -11.675], [6.98, 5.058, -11.675], [6.98, 1.044, -11.675], [2.965, 1.044, -11.675], [6.025, 6.022, -10.046], [2.01, 6.022, -10.046], [6.025, 2.007, -10.046], [2.01, 2.007, -10.046], [4.018, 2.007, -8.535], [8.033, 6.022, -8.535], [0.003, 2.007, -8.535], [4.018, 6.022, -8.535], [4.016, 8.029, -7.1], [0.001, 4.014, -7.1], [4.016, 4.014, -7.1], [0.001, 8.029, -7.1], [6.023, 0.0, -5.672], [6.023, 4.015, -5.672], [2.008, 0.0, -5.672], [2.008, 4.015, -5.672], [6.022, 6.022, -4.256], [6.022, 2.007, -4.256], [2.007, 6.022, -4.256], [2.007, 2.007, -4.256], [0.0, 6.022, -2.844], [0.0, 2.007, -2.844], [4.015, 6.022, -2.844], [4.015, 2.007, -2.844], [0.0, 0.0, -1.422], [0.0, 4.015, -1.422], [4.015, 0.0, -1.422], [4.015, 4.015, -1.422], [6.022, 0.0, 0.0], [6.022, 4.015, 0.0], [2.007, 0.0, 0.0], [2.007, 4.015, 0.0], [6.022, 6.022, 1.411], [6.022, 2.007, 1.411], [2.007, 6.022, 1.411], [2.007, 2.007, 1.411], [0.0, 6.022, 2.822], [0.0, 2.007, 2.822], [4.015, 6.022, 2.822], [4.015, 2.007, 2.822], [0.0, 0.0, 4.245], [0.0, 4.015, 4.245], [4.015, 0.0, 4.245], [4.015, 4.015, 4.245], [6.022, -0.002, 5.674], [6.022, 4.014, 5.674], [2.007, -0.001, 5.674], [2.007, 4.014, 5.674], [6.024, 6.02, 7.092], [6.024, 2.006, 7.092], [2.009, 6.02, 7.093], [2.01, 2.006, 7.092], [8.032, 6.02, 8.517], [4.017, 6.019, 8.517], [4.018, 2.005, 8.518], [8.033, 2.006, 8.518], [-0.0, 4.012, 9.923], [4.014, 4.012, 9.923], [-0.0, 8.027, 9.923], [4.015, -0.003, 9.923], [2.007, 4.005, 11.473], [6.021, 8.02, 11.473], [6.021, 4.005, 11.473], [2.007, 8.02, 11.473], [2.005, 6.012, 13.303], [6.019, 1.997, 13.303], [6.019, 6.012, 13.303], [2.005, 1.997, 13.303], [-0.003, 8.019, 13.334], [4.012, 4.004, 13.334], [-0.003, 4.004, 13.334], [4.012, 8.019, 13.334], [4.011, 6.012, 14.126], [8.026, 1.997, 14.126], [4.011, 1.997, 14.126], [8.026, 6.012, 14.126], [2.005, 8.018, 14.187], [6.019, 8.019, 14.187], [2.005, 4.004, 14.187], [6.019, 4.004, 14.187], [3.012, 7.013, 15.84], [5.012, 5.008, 15.841], [7.027, 2.999, 15.84], [5.012, 0.993, 15.841], [0.997, 0.993, 15.841], [0.997, 5.008, 15.841], [7.027, 7.013, 15.84], [3.012, 2.999, 15.84], [3.008, 0.992, 16.689], [1.001, 7.015, 16.689], [3.007, 5.006, 16.689], [1.001, 3.0, 16.689], [7.022, 0.992, 16.689], [5.016, 7.015, 16.689], [7.022, 5.006, 16.689], [5.016, 3.0, 16.689], [4.012, 4.003, 18.378], [2.004, 1.995, 18.376], [4.012, 8.018, 18.378], [2.004, 6.01, 18.376], [-0.003, 4.003, 18.378], [6.019, 1.995, 18.376], [-0.003, 8.018, 18.378], [6.019, 6.01, 18.376], [4.009, 1.998, 19.224], [2.006, 8.014, 19.224], [4.009, 6.013, 19.224], [2.006, 4.0, 19.224], [-0.006, 1.998, 19.224], [6.021, 8.014, 19.224], [-0.006, 6.013, 19.224], [6.021, 4.0, 19.224], [5.014, 5.006, 20.917], [3.008, 2.999, 20.916], [5.014, 0.991, 20.917], [3.008, 7.014, 20.916], [1.0, 5.006, 20.917], [7.022, 2.999, 20.916], [1.0, 0.991, 20.917], [7.022, 7.014, 20.916]]}}, {"contact_face": "(10-10)", "contact_strains_percent": [0.1, -2.5], "area_angstrom2": 80.6, "formula": "C50Al21As39Ga21W50", "electron_barrier_eV": 0.91, "hole_barrier_eV": 0.83, "interface_energy_J_per_m2": 2.51, "rough_electron_barriers_at_the_semiconductors_upper_and_lower_faces_from_the_field_in_its_middle_eV": [0.64, 1.17], "k_mesh": [4, 4, 1], "largest_force_eV_per_angstrom": 0.083, "relaxation_settled": true, "thickest_mixed_layer_angstrom": 0.0, "contact_atoms": 100, "contact_atoms_over_3.6_angstrom_from_the_semiconductors": 63, "structure_from_the_learned_potential": {"lattice_angstrom": [[4.015, 8.029, 0.0], [-8.029, 4.015, 0.0], [3.408, 1.798, 35.656]], "species": ["C", "C", "C", "C", "C", "C", "C", "C", "C", "C", "W", "W", "W", "W", "W", "W", "W", "W", "W", "W", "C", "C", "C", "C", "C", "C", "C", "C", "C", "C", "Al", "Al", "Al", "Al", "Al", "As", "As", "As", "As", "As", "Ga", "Ga", "Ga", "Ga", "Ga", "As", "As", "As", "As", "As", "Al", "Al", "Al", "Al", "Al", "As", "As", "As", "As", "As", "Ga", "Ga", "Ga", "Ga", "Ga", "As", "As", "As", "As", "As", "Al", "Al", "Al", "Al", "Al", "As", "As", "As", "As", "As", "Ga", "Ga", "Ga", "Ga", "Ga", "As", "As", "As", "As", "As", "Al", "Al", "Al", "Al", "Al", "As", "As", "As", "As", "As", "Ga", "Ga", "Ga", "As", "As", "Ga", "Ga", "Ga", "Al", "As", "As", "W", "W", "W", "W", "W", "W", "W", "W", "W", "W", "C", "C", "C", "C", "C", "C", "C", "C", "C", "C", "W", "W", "W", "W", "W", "W", "W", "W", "W", "W", "C", "C", "C", "C", "C", "C", "C", "C", "C", "C", "W", "W", "W", "W", "W", "W", "W", "W", "W", "W", "C", "C", "C", "C", "C", "C", "C", "C", "C", "C", "W", "W", "W", "W", "W", "W", "W", "W", "W", "W"], "cartesian_positions_angstrom": [[1.62, 7.229, -14.188], [-1.606, 4.828, -14.186], [-2.0, 2.014, -14.181], [-1.201, 7.648, -14.168], [1.216, 4.408, -14.168], [-4.809, 2.429, -14.134], [-7.22, 5.611, -14.133], [-3.607, 10.836, -14.097], [-4.407, 5.234, -14.097], [-4.006, 8.035, -14.084], [1.392, 5.818, -12.495], [-1.377, 6.237, -12.493], [1.813, 8.623, -12.466], [-1.798, 3.433, -12.466], [0.975, 3.013, -12.453], [-0.96, 9.043, -12.453], [-4.593, 3.835, -12.388], [-7.435, 4.207, -12.389], [-3.807, 9.426, -12.37], [-4.206, 6.644, -12.37], [0.224, 7.416, -11.849], [-0.213, 4.638, -11.848], [-3.371, 2.214, -11.73], [-0.63, 1.81, -11.73], [2.977, 6.974, -11.659], [-2.191, 10.628, -11.646], [-5.825, 5.439, -11.646], [-2.964, 5.078, -11.653], [-5.511, 8.202, -11.392], [-2.502, 7.866, -11.386], [-2.007, 2.011, -10.025], [2.248, 5.768, -9.991], [-2.236, 6.283, -9.989], [-2.078, 9.575, -9.947], [-5.943, 6.485, -9.945], [0.004, 6.026, -8.662], [-0.001, 9.947, -8.557], [0.003, 2.104, -8.559], [-3.955, 9.976, -8.412], [-4.067, 6.09, -8.411], [-0.06, 4.095, -7.131], [0.064, 7.956, -7.13], [-4.047, 3.962, -7.139], [0.035, 0.059, -7.139], [-4.013, 8.033, -6.942], [-6.021, 4.015, -5.675], [1.946, 4.022, -5.647], [2.047, 8.025, -5.68], [-2.043, 4.019, -5.681], [-1.942, 8.022, -5.647], [-2.007, 10.037, -4.256], [-6.022, 6.022, -4.256], [2.007, 6.022, -4.256], [-2.007, 2.007, -4.256], [-2.007, 6.022, -4.256], [0.0, 10.037, -2.844], [-4.015, 6.022, -2.844], [-4.015, 10.037, -2.844], [0.0, 2.007, -2.844], [0.0, 6.022, -2.844], [-4.015, 4.015, -1.422], [-4.015, 8.029, -1.422], [0.0, 0.0, -1.422], [0.0, 4.015, -1.422], [0.0, 8.029, -1.422], [-6.022, 4.015, 0.0], [2.007, 4.015, 0.0], [2.007, 8.029, 0.0], [-2.007, 4.015, 0.0], [-2.007, 8.029, 0.0], [-2.007, 10.037, 1.411], [-6.022, 6.022, 1.411], [2.007, 6.022, 1.411], [-2.007, 2.007, 1.411], [-2.007, 6.022, 1.411], [0.0, 10.037, 2.822], [-4.015, 6.022, 2.822], [-4.015, 10.037, 2.822], [0.0, 2.007, 2.822], [0.0, 6.022, 2.822], [-4.015, 4.015, 4.245], [-4.015, 8.029, 4.245], [0.0, 0.0, 4.245], [0.0, 4.015, 4.245], [0.0, 8.029, 4.245], [-6.031, 3.908, 5.68], [1.975, 4.032, 5.699], [2.007, 8.026, 5.652], [-1.975, 3.992, 5.699], [-1.997, 8.129, 5.681], [-6.136, 5.942, 6.96], [-1.89, 6.096, 6.965], [-2.044, 1.954, 7.113], [2.03, 6.071, 7.117], [-2.007, 10.033, 7.29], [-4.016, 6.011, 8.077], [-0.051, 1.73, 8.503], [0.045, 6.292, 8.518], [-4.089, 10.102, 8.686], [0.061, 9.942, 8.693], [-0.008, 4.009, 9.258], [-3.844, 4.186, 9.56], [-4.2, 7.84, 9.56], [1.751, 3.82, 10.886], [-1.77, 4.186, 10.888], [-0.39, 1.293, 11.008], [0.402, 6.75, 11.021], [-4.583, 10.438, 11.139], [0.633, 9.652, 11.144], [-2.525, 7.386, 11.302], [-5.494, 4.656, 11.308], [-1.25, 5.654, 12.953], [-6.781, 6.39, 12.958], [2.008, 8.034, 12.969], [1.627, 5.246, 12.996], [-1.626, 2.786, 13.007], [-0.826, 8.426, 13.049], [-7.199, 3.63, 13.051], [-4.014, 6.024, 13.11], [-3.594, 8.845, 13.114], [-4.432, 3.2, 13.121], [0.003, 4.018, 13.784], [0.396, 6.828, 13.863], [-5.196, 7.641, 13.871], [-0.394, 1.202, 13.87], [-2.828, 4.408, 13.876], [3.198, 6.446, 13.889], [0.82, 9.614, 13.896], [-2.009, 10.039, 13.907], [-2.397, 7.214, 13.98], [-5.631, 4.836, 13.985], [0.2, 5.415, 15.528], [-0.195, 2.618, 15.53], [0.608, 8.226, 15.556], [3.412, 7.835, 15.556], [-5.024, 9.037, 15.563], [-2.999, 3.01, 15.566], [-2.602, 5.81, 15.577], [-5.419, 6.238, 15.577], [-2.2, 8.636, 15.588], [-5.821, 3.411, 15.589], [-1.394, 4.211, 16.411], [-0.994, 7.018, 16.429], [-3.809, 7.43, 16.442], [1.399, 3.82, 16.408], [-0.591, 9.831, 16.435], [-3.416, 10.241, 16.43], [1.803, 6.624, 16.41], [-4.211, 4.613, 16.445], [-7.029, 5.025, 16.426], [-1.799, 1.405, 16.412], [1.605, 5.221, 18.105], [2.007, 8.031, 18.107], [-0.798, 8.429, 18.124], [-3.606, 8.832, 18.121], [-1.604, 2.812, 18.109], [-4.41, 3.211, 18.126], [-7.221, 3.614, 18.116], [-1.201, 5.619, 18.116], [-4.007, 6.022, 18.125], [1.207, 2.412, 18.11], [-0.001, 4.016, 18.966], [0.398, 6.827, 18.973], [-2.4, 7.224, 18.99], [-5.213, 7.626, 18.969], [-3.215, 1.607, 18.98], [-1.995, 10.031, 18.983], [3.214, 6.421, 18.961], [-2.808, 4.413, 18.987], [-5.61, 4.812, 18.977], [-0.401, 1.206, 18.961], [-5.015, 9.028, 20.651], [3.415, 7.828, 20.639], [0.596, 8.238, 20.673], [-2.198, 8.627, 20.687], [-0.199, 2.614, 20.649], [-3.013, 3.013, 20.686], [-5.808, 3.403, 20.675], [0.197, 5.426, 20.661], [-2.605, 5.82, 20.687], [-5.411, 6.216, 20.663]]}, "structure_relaxed_in_r2scan": {"lattice_angstrom": [[4.015, 8.029, 0.0], [-8.029, 4.015, 0.0], [3.413, 1.81, 35.644]], "species": ["C", "C", "C", "C", "C", "C", "C", "C", "C", "C", "W", "W", "W", "W", "W", "W", "W", "W", "W", "W", "C", "C", "C", "C", "C", "C", "C", "C", "C", "C", "Al", "Al", "Al", "Al", "Al", "As", "As", "As", "As", "As", "Ga", "Ga", "Ga", "Ga", "Ga", "As", "As", "As", "As", "As", "Al", "Al", "Al", "Al", "Al", "As", "As", "As", "As", "As", "Ga", "Ga", "Ga", "Ga", "Ga", "As", "As", "As", "As", "As", "Al", "Al", "Al", "Al", "Al", "As", "As", "As", "As", "As", "Ga", "Ga", "Ga", "Ga", "Ga", "As", "As", "As", "As", "As", "Al", "Al", "Al", "Al", "Al", "As", "As", "As", "As", "As", "Ga", "Ga", "Ga", "As", "As", "Ga", "Ga", "Ga", "Al", "As", "As", "W", "W", "W", "W", "W", "W", "W", "W", "W", "W", "C", "C", "C", "C", "C", "C", "C", "C", "C", "C", "W", "W", "W", "W", "W", "W", "W", "W", "W", "W", "C", "C", "C", "C", "C", "C", "C", "C", "C", "C", "W", "W", "W", "W", "W", "W", "W", "W", "W", "W", "C", "C", "C", "C", "C", "C", "C", "C", "C", "C", "W", "W", "W", "W", "W", "W", "W", "W", "W", "W"], "cartesian_positions_angstrom": [[1.61, 7.225, -14.172], [-1.606, 4.824, -14.172], [-2.005, 2.009, -14.157], [-1.203, 7.642, -14.14], [1.208, 4.406, -14.14], [-4.807, 2.426, -14.109], [-7.231, 5.607, -14.109], [-3.609, 10.839, -14.089], [-4.414, 5.224, -14.088], [-4.011, 8.031, -14.05], [1.381, 5.816, -12.49], [-1.375, 6.232, -12.491], [1.815, 8.612, -12.495], [-1.809, 3.436, -12.494], [0.964, 3.011, -12.451], [-0.958, 9.036, -12.451], [-4.602, 3.828, -12.388], [-7.436, 4.205, -12.389], [-3.812, 9.424, -12.372], [-4.212, 6.639, -12.372], [0.221, 7.421, -11.852], [-0.216, 4.627, -11.854], [-3.352, 2.217, -11.724], [-0.657, 1.802, -11.725], [2.983, 6.964, -11.638], [-2.188, 10.624, -11.652], [-5.836, 5.437, -11.652], [-2.977, 5.083, -11.637], [-5.501, 8.2, -11.361], [-2.522, 7.863, -11.361], [-2.006, 2.008, -10.079], [2.336, 5.801, -10.001], [-2.332, 6.244, -10.001], [-2.106, 9.562, -9.955], [-5.92, 6.498, -9.955], [0.001, 6.023, -8.743], [-0.004, 9.93, -8.57], [0.006, 2.115, -8.57], [-3.93, 9.982, -8.361], [-4.097, 6.077, -8.362], [-0.047, 4.111, -7.149], [0.048, 7.934, -7.149], [-4.052, 3.92, -7.119], [0.039, 0.095, -7.118], [-4.014, 8.03, -6.908], [-6.022, 4.015, -5.662], [1.936, 4.028, -5.639], [2.034, 8.025, -5.689], [-2.033, 4.019, -5.689], [-1.936, 8.017, -5.639], [-2.007, 10.037, -4.256], [-6.022, 6.022, -4.256], [2.007, 6.022, -4.256], [-2.007, 2.007, -4.256], [-2.007, 6.022, -4.256], [0.0, 10.037, -2.844], [-4.015, 6.022, -2.844], [-4.015, 10.037, -2.844], [0.0, 2.007, -2.844], [0.0, 6.022, -2.844], [-4.015, 4.015, -1.422], [-4.015, 8.029, -1.422], [0.0, 0.0, -1.422], [0.0, 4.015, -1.422], [0.0, 8.029, -1.422], [-6.022, 4.015, 0.0], [2.007, 4.015, 0.0], [2.007, 8.029, 0.0], [-2.007, 4.015, 0.0], [-2.007, 8.029, 0.0], [-2.007, 10.037, 1.411], [-6.022, 6.022, 1.411], [2.007, 6.022, 1.411], [-2.007, 2.007, 1.411], [-2.007, 6.022, 1.411], [0.0, 10.037, 2.822], [-4.015, 6.022, 2.822], [-4.015, 10.037, 2.822], [0.0, 2.007, 2.822], [0.0, 6.022, 2.822], [-4.015, 4.015, 4.245], [-4.015, 8.029, 4.245], [0.0, 0.0, 4.245], [0.0, 4.015, 4.245], [0.0, 8.029, 4.245], [-6.038, 3.906, 5.665], [1.975, 4.046, 5.686], [2.007, 8.03, 5.649], [-1.974, 3.986, 5.686], [-1.992, 8.137, 5.665], [-6.164, 5.948, 6.942], [-1.86, 6.097, 6.944], [-2.043, 1.959, 7.124], [2.039, 6.073, 7.127], [-2.008, 10.035, 7.28], [-4.013, 6.018, 7.987], [-0.05, 1.722, 8.515], [0.051, 6.312, 8.521], [-4.069, 10.078, 8.683], [0.051, 9.968, 8.681], [-0.002, 4.017, 9.239], [-3.838, 4.224, 9.496], [-4.208, 7.804, 9.51], [1.764, 3.836, 10.845], [-1.781, 4.177, 10.837], [-0.424, 1.328, 11.049], [0.449, 6.725, 11.049], [-4.545, 10.455, 11.143], [0.61, 9.676, 11.145], [-2.606, 7.363, 11.334], [-5.401, 4.684, 11.34], [-1.234, 5.656, 12.98], [-6.792, 6.396, 12.983], [2.01, 8.035, 13.012], [1.639, 5.258, 12.999], [-1.629, 2.784, 13.012], [-0.815, 8.44, 13.063], [-7.205, 3.623, 13.069], [-4.011, 6.027, 13.127], [-3.601, 8.859, 13.132], [-4.422, 3.19, 13.142], [0.008, 4.024, 13.808], [0.402, 6.834, 13.873], [-5.204, 7.634, 13.892], [-0.397, 1.206, 13.878], [-2.816, 4.423, 13.896], [3.195, 6.465, 13.905], [0.828, 9.602, 13.899], [-2.007, 10.041, 13.916], [-2.39, 7.218, 13.965], [-5.634, 4.838, 13.968], [0.202, 5.422, 15.552], [-0.196, 2.62, 15.555], [0.608, 8.231, 15.585], [3.413, 7.839, 15.587], [-5.02, 9.039, 15.594], [-3.001, 3.015, 15.597], [-2.602, 5.82, 15.603], [-5.419, 6.235, 15.603], [-2.205, 8.637, 15.616], [-5.816, 3.417, 15.618], [-1.398, 4.217, 16.434], [-0.992, 7.023, 16.45], [-3.804, 7.434, 16.458], [1.405, 3.826, 16.43], [-0.593, 9.836, 16.46], [-3.413, 10.246, 16.455], [1.802, 6.63, 16.436], [-4.215, 4.619, 16.461], [-7.031, 5.032, 16.448], [-1.798, 1.412, 16.439], [1.605, 5.226, 18.118], [2.007, 8.037, 18.123], [-0.798, 8.435, 18.14], [-3.608, 8.836, 18.136], [-1.604, 2.818, 18.125], [-4.408, 3.216, 18.143], [-7.222, 3.619, 18.13], [-1.201, 5.625, 18.129], [-4.008, 6.026, 18.138], [1.206, 2.416, 18.12], [0.003, 4.023, 18.972], [0.403, 6.832, 18.98], [-2.401, 7.23, 18.997], [-5.217, 7.632, 18.973], [-3.208, 1.613, 18.995], [-2.0, 10.039, 18.998], [3.212, 6.428, 18.968], [-2.805, 4.421, 18.996], [-5.617, 4.821, 18.982], [-0.401, 1.214, 18.966], [-5.013, 9.034, 20.646], [3.415, 7.834, 20.635], [0.594, 8.239, 20.677], [-2.2, 8.633, 20.69], [-0.201, 2.62, 20.646], [-3.011, 3.02, 20.69], [-5.806, 3.414, 20.678], [0.196, 5.43, 20.661], [-2.605, 5.826, 20.695], [-5.409, 6.224, 20.661]]}}, {"contact_face": "(10-10)", "contact_strains_percent": [0.1, -2.5], "area_angstrom2": 80.6, "formula": "C50Al22As39Ga20W50", "electron_barrier_eV": 0.88, "hole_barrier_eV": 0.86, "interface_energy_J_per_m2": 2.57, "rough_electron_barriers_at_the_semiconductors_upper_and_lower_faces_from_the_field_in_its_middle_eV": [0.61, 1.14], "k_mesh": [4, 4, 1], "largest_force_eV_per_angstrom": 0.057, "relaxation_settled": true, "thickest_mixed_layer_angstrom": 0.0, "contact_atoms": 100, "contact_atoms_over_3.6_angstrom_from_the_semiconductors": 63, "structure_from_the_learned_potential": {"lattice_angstrom": [[4.015, 8.029, 0.0], [-8.029, 4.015, 0.0], [-3.016, -3.021, 35.667]], "species": ["C", "C", "C", "C", "C", "C", "C", "C", "C", "C", "W", "W", "W", "W", "W", "W", "W", "W", "W", "W", "C", "C", "C", "C", "C", "C", "C", "C", "C", "C", "Al", "Al", "Al", "Al", "Al", "As", "As", "As", "As", "As", "Ga", "Ga", "Ga", "Ga", "Ga", "As", "As", "As", "As", "As", "Al", "Al", "Al", "Al", "Al", "As", "As", "As", "As", "As", "Ga", "Ga", "Ga", "Ga", "Ga", "As", "As", "As", "As", "As", "Al", "Al", "Al", "Al", "Al", "As", "As", "As", "As", "As", "Ga", "Ga", "Ga", "Ga", "Ga", "As", "As", "As", "As", "As", "Al", "Al", "Al", "Al", "Al", "As", "As", "As", "As", "As", "Ga", "Ga", "Ga", "As", "As", "Ga", "Ga", "Al", "Al", "As", "As", "W", "W", "W", "W", "W", "W", "W", "W", "W", "W", "C", "C", "C", "C", "C", "C", "C", "C", "C", "C", "W", "W", "W", "W", "W", "W", "W", "W", "W", "W", "C", "C", "C", "C", "C", "C", "C", "C", "C", "C", "W", "W", "W", "W", "W", "W", "W", "W", "W", "W", "C", "C", "C", "C", "C", "C", "C", "C", "C", "C", "W", "W", "W", "W", "W", "W", "W", "W", "W", "W"], "cartesian_positions_angstrom": [[0.005, 6.028, -14.208], [-0.398, 3.218, -14.185], [0.407, 8.837, -14.185], [3.228, 8.424, -14.149], [-3.218, 3.631, -14.147], [-5.199, 9.624, -14.136], [-2.821, 6.447, -14.133], [-5.609, 6.836, -14.116], [-2.411, 9.234, -14.116], [-6.018, 4.02, -14.107], [1.392, 5.815, -12.501], [-1.377, 6.238, -12.5], [0.975, 3.015, -12.459], [-1.797, 3.434, -12.463], [1.814, 8.619, -12.463], [-0.959, 9.04, -12.459], [-4.593, 3.835, -12.391], [-7.433, 4.205, -12.391], [-3.808, 9.419, -12.388], [-4.204, 6.649, -12.387], [0.224, 7.416, -11.857], [-0.212, 4.638, -11.855], [-3.372, 2.212, -11.729], [-0.628, 1.812, -11.728], [2.977, 6.98, -11.658], [-2.192, 10.631, -11.648], [-5.825, 5.435, -11.647], [-2.964, 5.072, -11.654], [-5.516, 8.205, -11.403], [-2.498, 7.863, -11.396], [-2.008, 2.011, -10.035], [2.247, 5.767, -9.996], [-2.237, 6.283, -9.993], [-2.08, 9.581, -9.948], [-5.942, 6.477, -9.944], [0.004, 6.027, -8.658], [-0.004, 9.952, -8.56], [0.003, 2.099, -8.562], [-3.958, 9.974, -8.414], [-4.064, 6.093, -8.412], [0.06, 7.96, -7.131], [-0.057, 4.091, -7.133], [-4.049, 3.963, -7.141], [0.035, 0.058, -7.141], [-4.013, 8.034, -6.942], [-6.021, 4.015, -5.678], [1.947, 4.023, -5.647], [2.046, 8.026, -5.685], [-2.042, 4.019, -5.686], [-1.943, 8.021, -5.647], [-2.007, 10.037, -4.256], [-6.022, 6.022, -4.256], [2.007, 6.022, -4.256], [-2.007, 2.007, -4.256], [-2.007, 6.022, -4.256], [0.0, 10.037, -2.844], [-4.015, 6.022, -2.844], [-4.015, 10.037, -2.844], [0.0, 2.007, -2.844], [0.0, 6.022, -2.844], [-4.015, 4.015, -1.422], [-4.015, 8.029, -1.422], [0.0, 0.0, -1.422], [0.0, 4.015, -1.422], [0.0, 8.029, -1.422], [-6.022, 4.015, 0.0], [2.007, 4.015, 0.0], [2.007, 8.029, 0.0], [-2.007, 4.015, 0.0], [-2.007, 8.029, 0.0], [-2.007, 10.037, 1.411], [-6.022, 6.022, 1.411], [2.007, 6.022, 1.411], [-2.007, 2.007, 1.411], [-2.007, 6.022, 1.411], [0.0, 10.037, 2.822], [-4.015, 6.022, 2.822], [-4.015, 10.037, 2.822], [0.0, 2.007, 2.822], [0.0, 6.022, 2.822], [-4.015, 4.015, 4.245], [-4.015, 8.029, 4.245], [0.0, 0.0, 4.245], [0.0, 4.015, 4.245], [0.0, 8.029, 4.245], [-6.029, 3.911, 5.681], [1.977, 4.029, 5.699], [2.007, 8.026, 5.653], [-1.977, 3.991, 5.698], [-1.999, 8.124, 5.681], [-6.139, 5.942, 6.966], [-1.893, 6.092, 6.965], [2.043, 6.068, 7.113], [-2.047, 1.953, 7.114], [-2.011, 10.032, 7.281], [-4.017, 6.015, 8.083], [-0.054, 1.729, 8.504], [0.05, 6.292, 8.505], [0.056, 9.939, 8.696], [-4.077, 10.124, 8.696], [-0.004, 4.01, 9.245], [-3.854, 4.184, 9.56], [-4.177, 7.849, 9.559], [1.768, 3.83, 10.865], [-1.775, 4.183, 10.868], [-0.403, 1.258, 11.016], [0.401, 6.748, 11.022], [0.636, 9.655, 11.149], [-4.651, 10.398, 11.152], [-2.502, 7.401, 11.301], [-5.53, 4.633, 11.302], [-6.779, 6.391, 12.949], [-1.251, 5.642, 12.951], [2.007, 8.025, 12.975], [1.616, 5.23, 13.005], [-1.617, 2.789, 13.006], [-7.209, 3.62, 13.06], [-0.822, 8.418, 13.061], [-4.014, 6.018, 13.094], [-3.609, 8.831, 13.113], [-4.421, 3.202, 13.112], [-0.001, 4.01, 13.796], [0.391, 6.82, 13.867], [-0.395, 1.2, 13.87], [-5.205, 7.633, 13.876], [-2.828, 4.402, 13.876], [3.189, 6.441, 13.895], [0.822, 9.609, 13.894], [-2.009, 10.034, 13.904], [-5.638, 4.835, 13.982], [-2.396, 7.199, 13.982], [1.4, 3.812, 15.527], [-1.398, 4.208, 15.525], [1.801, 6.626, 15.566], [-1.799, 1.393, 15.565], [-3.415, 10.238, 15.578], [-0.6, 9.826, 15.575], [-0.994, 7.021, 15.58], [-7.034, 5.013, 15.582], [-4.208, 4.612, 15.584], [-3.821, 7.423, 15.586], [3.406, 7.821, 16.432], [-0.202, 2.61, 16.407], [0.199, 5.41, 16.408], [-5.823, 3.406, 16.442], [-5.429, 6.224, 16.434], [-5.03, 9.032, 16.43], [0.605, 8.226, 16.429], [-3.003, 3.003, 16.423], [-2.605, 5.813, 16.432], [-2.213, 8.629, 16.444], [-3.617, 8.829, 18.128], [-3.213, 11.638, 18.127], [1.204, 2.406, 18.12], [-0.802, 8.427, 18.121], [-4.414, 3.208, 18.119], [-4.015, 6.02, 18.123], [1.606, 5.212, 18.119], [2.009, 8.022, 18.12], [-1.6, 2.806, 18.11], [-1.2, 5.613, 18.113], [3.21, 6.418, 18.991], [-0.399, 1.198, 18.979], [0.003, 4.005, 18.976], [-2.015, 10.037, 18.984], [-5.626, 4.817, 18.983], [-5.223, 7.622, 18.991], [0.4, 6.816, 18.975], [0.803, 9.63, 18.968], [-2.812, 4.414, 18.967], [-2.412, 7.225, 18.979], [-3.817, 7.427, 20.679], [-3.417, 10.239, 20.694], [-7.025, 5.014, 20.688], [-1.002, 7.02, 20.663], [-0.609, 9.837, 20.654], [-4.218, 4.619, 20.657], [1.411, 3.802, 20.692], [1.811, 6.614, 20.679], [-1.8, 1.395, 20.658], [-1.394, 4.206, 20.652]]}, "structure_relaxed_in_r2scan": {"lattice_angstrom": [[4.015, 8.029, 0.0], [-8.029, 4.015, 0.0], [-3.018, -3.02, 35.645]], "species": ["C", "C", "C", "C", "C", "C", "C", "C", "C", "C", "W", "W", "W", "W", "W", "W", "W", "W", "W", "W", "C", "C", "C", "C", "C", "C", "C", "C", "C", "C", "Al", "Al", "Al", "Al", "Al", "As", "As", "As", "As", "As", "Ga", "Ga", "Ga", "Ga", "Ga", "As", "As", "As", "As", "As", "Al", "Al", "Al", "Al", "Al", "As", "As", "As", "As", "As", "Ga", "Ga", "Ga", "Ga", "Ga", "As", "As", "As", "As", "As", "Al", "Al", "Al", "Al", "Al", "As", "As", "As", "As", "As", "Ga", "Ga", "Ga", "Ga", "Ga", "As", "As", "As", "As", "As", "Al", "Al", "Al", "Al", "Al", "As", "As", "As", "As", "As", "Ga", "Ga", "Ga", "As", "As", "Ga", "Ga", "Al", "Al", "As", "As", "W", "W", "W", "W", "W", "W", "W", "W", "W", "W", "C", "C", "C", "C", "C", "C", "C", "C", "C", "C", "W", "W", "W", "W", "W", "W", "W", "W", "W", "W", "C", "C", "C", "C", "C", "C", "C", "C", "C", "C", "W", "W", "W", "W", "W", "W", "W", "W", "W", "W", "C", "C", "C", "C", "C", "C", "C", "C", "C", "C", "W", "W", "W", "W", "W", "W", "W", "W", "W", "W"], "cartesian_positions_angstrom": [[0.006, 6.027, -14.196], [-0.394, 3.213, -14.164], [0.405, 8.841, -14.164], [3.229, 8.426, -14.123], [-3.219, 3.628, -14.122], [-5.2, 9.629, -14.107], [-2.82, 6.441, -14.106], [-5.614, 6.834, -14.09], [-2.406, 9.235, -14.09], [-6.018, 4.019, -14.079], [1.376, 5.817, -12.496], [-1.365, 6.236, -12.494], [0.962, 3.015, -12.45], [-1.804, 3.44, -12.489], [1.815, 8.613, -12.489], [-0.952, 9.038, -12.45], [-4.6, 3.835, -12.385], [-7.434, 4.203, -12.386], [-3.813, 9.414, -12.391], [-4.207, 6.654, -12.39], [0.222, 7.418, -11.872], [-0.212, 4.635, -11.872], [-3.341, 2.215, -11.731], [-0.663, 1.809, -11.732], [2.982, 6.971, -11.63], [-2.188, 10.63, -11.644], [-5.832, 5.438, -11.645], [-2.972, 5.082, -11.63], [-5.507, 8.208, -11.383], [-2.512, 7.86, -11.38], [-2.004, 2.01, -10.089], [2.344, 5.805, -10.004], [-2.335, 6.246, -10.003], [-2.105, 9.572, -9.952], [-5.918, 6.493, -9.952], [0.004, 6.024, -8.744], [0.003, 9.933, -8.57], [0.003, 2.115, -8.571], [-3.93, 9.979, -8.361], [-4.093, 6.084, -8.362], [0.047, 7.936, -7.15], [-0.043, 4.112, -7.15], [-4.05, 3.922, -7.122], [0.039, 0.096, -7.121], [-4.013, 8.031, -6.904], [-6.02, 4.015, -5.665], [1.938, 4.028, -5.639], [2.034, 8.025, -5.692], [-2.031, 4.02, -5.692], [-1.935, 8.016, -5.638], [-2.007, 10.037, -4.256], [-6.022, 6.022, -4.256], [2.007, 6.022, -4.256], [-2.007, 2.007, -4.256], [-2.007, 6.022, -4.256], [0.0, 10.037, -2.844], [-4.015, 6.022, -2.844], [-4.015, 10.037, -2.844], [0.0, 2.007, -2.844], [0.0, 6.022, -2.844], [-4.015, 4.015, -1.422], [-4.015, 8.029, -1.422], [0.0, 0.0, -1.422], [0.0, 4.015, -1.422], [0.0, 8.029, -1.422], [-6.022, 4.015, 0.0], [2.007, 4.015, 0.0], [2.007, 8.029, 0.0], [-2.007, 4.015, 0.0], [-2.007, 8.029, 0.0], [-2.007, 10.037, 1.411], [-6.022, 6.022, 1.411], [2.007, 6.022, 1.411], [-2.007, 2.007, 1.411], [-2.007, 6.022, 1.411], [0.0, 10.037, 2.822], [-4.015, 6.022, 2.822], [-4.015, 10.037, 2.822], [0.0, 2.007, 2.822], [0.0, 6.022, 2.822], [-4.015, 4.015, 4.245], [-4.015, 8.029, 4.245], [0.0, 0.0, 4.245], [0.0, 4.015, 4.245], [0.0, 8.029, 4.245], [-6.036, 3.911, 5.666], [1.974, 4.042, 5.686], [2.007, 8.028, 5.649], [-1.974, 3.985, 5.686], [-1.994, 8.131, 5.667], [-6.166, 5.949, 6.951], [-1.867, 6.092, 6.952], [2.042, 6.068, 7.125], [-2.044, 1.958, 7.125], [-2.009, 10.035, 7.275], [-4.016, 6.019, 8.005], [-0.055, 1.713, 8.522], [0.052, 6.31, 8.521], [0.047, 9.959, 8.679], [-4.064, 10.109, 8.681], [-0.002, 4.011, 9.226], [-3.866, 4.214, 9.508], [-4.168, 7.824, 9.508], [1.788, 3.835, 10.821], [-1.792, 4.189, 10.82], [-0.439, 1.342, 11.059], [0.435, 6.681, 11.059], [0.62, 9.686, 11.14], [-4.638, 10.379, 11.143], [-2.573, 7.37, 11.322], [-5.461, 4.666, 11.322], [-6.802, 6.4, 12.971], [-1.233, 5.637, 12.97], [2.005, 8.025, 13.004], [1.625, 5.232, 13.017], [-1.63, 2.79, 13.016], [-7.212, 3.614, 13.058], [-0.822, 8.423, 13.057], [-4.017, 6.019, 13.106], [-3.61, 8.848, 13.126], [-4.424, 3.188, 13.125], [-0.002, 4.01, 13.8], [0.391, 6.823, 13.88], [-0.396, 1.197, 13.881], [-5.209, 7.622, 13.886], [-2.826, 4.416, 13.885], [3.197, 6.45, 13.892], [0.813, 9.6, 13.89], [-2.01, 10.034, 13.902], [-5.639, 4.835, 13.964], [-2.395, 7.203, 13.964], [1.401, 3.812, 15.554], [-1.405, 4.21, 15.552], [1.801, 6.619, 15.586], [-1.806, 1.401, 15.583], [-3.417, 10.236, 15.6], [-0.603, 9.831, 15.597], [-1.002, 7.019, 15.598], [-7.032, 5.018, 15.601], [-4.215, 4.614, 15.607], [-3.82, 7.425, 15.61], [3.406, 7.825, 16.447], [-0.203, 2.606, 16.428], [0.2, 5.414, 16.429], [-5.826, 3.409, 16.457], [-5.43, 6.224, 16.45], [-5.029, 9.032, 16.446], [0.604, 8.225, 16.445], [-3.005, 3.004, 16.44], [-2.604, 5.815, 16.447], [-2.21, 8.629, 16.457], [-3.618, 8.832, 18.139], [-3.217, 11.64, 18.136], [1.202, 2.407, 18.128], [-0.805, 8.427, 18.129], [-4.419, 3.209, 18.129], [-4.018, 6.022, 18.132], [1.604, 5.211, 18.128], [2.006, 8.022, 18.126], [-1.605, 2.806, 18.118], [-1.204, 5.614, 18.122], [3.21, 6.419, 18.992], [-0.4, 1.199, 18.983], [0.004, 4.006, 18.978], [-2.017, 10.038, 18.986], [-5.628, 4.819, 18.986], [-5.226, 7.626, 18.992], [0.402, 6.815, 18.977], [0.803, 9.629, 18.968], [-2.811, 4.414, 18.967], [-2.413, 7.226, 18.981], [-3.818, 7.43, 20.678], [-3.421, 10.238, 20.692], [-7.028, 5.015, 20.69], [-1.006, 7.021, 20.652], [-0.613, 9.835, 20.645], [-4.221, 4.618, 20.652], [1.408, 3.806, 20.69], [1.806, 6.613, 20.677], [-1.806, 1.396, 20.651], [-1.399, 4.209, 20.643]]}}], "notes_on_the_results": {"notes": ["the search could add or remove atoms at the chemical potentials given, as if from a reservoir, and the interface energy includes what that gained; had the two crystals been their only source, with pure elements left over or the alloy's proportions shifted, the same cells would give 2.57 J/m², or less if those elements reacted in turn", "along (001) this ordered alloy is a stack of pure planes, and the search tried only three of each face's four endings, so which parent compound's layer meets the contact, and a surplus of up to a plane, may come from that limit or from only a slight preference"]}, "run_times": ["structure search with the learned potential PET-MAD, 6 runs (133 to 181 atoms): 626 to 994 s each on 16 vCPUs (AMD EPYC).", "r²SCAN relaxation in our DFT code, 3 runs (144 to 181 atoms): 178 to 441 s each on 16 vCPUs (AMD EPYC, Intel Xeon).", "r²SCAN single point in our DFT code (144 atoms): 815 s on 16 vCPUs (Intel Xeon).", "r²SCAN single point in our DFT code, 2 runs (181 atoms): 187 to 194 s each on 60 vCPUs (Intel Xeon)."]}